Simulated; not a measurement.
{"formula": "Cu2SnS3", "space_group": "Cc", "property": "the electronic and static permittivities, Born charges and optical vibrations at Γ", "method": {"name": "the dielectric response, starting from the crystal as relaxed in HSE06+D3", "program": "our DFT code", "as_run": ["Our DFT code calculated the response to a field and the vibrations at Γ by perturbation theory in HSE06+D3, for the relaxed crystal. The force constants come from a coarser k-mesh than usual, on which soft polar vibrations come out too soft."], "in_general": "Perturbation theory gives the electronic permittivity and, except in most magnets, the Born charges. Where it can't take the ground state's functional, another stands in. Harmonic vibrations give the ions' part. Against measurements, r²SCAN's electronic permittivity was typically 5% off (HSE06's 2%), at worst 31% high or 66% low, and the top frequency 3%. Across 120 crystals, r²SCAN's static permittivity was typically 4% off below 20, and 21% above. Our DFT code gives the electrons' response and force constants. A repeat uses VASP. Our own scripts take slopes where runs give only forces or Berry phases, impose symmetry and sum rules, find the modes, and apply Gonze and Lee's formulas."}, "caution": "Some of these results are doubtful; see the notes after them.", "values": {"electronic_permittivity": null, "static_permittivity": null, "refractive_index": null, "birefringence": null, "lowest_optical_vibration_at_Γ_in_cm⁻¹": null, "highest_vibration_at_Γ_without_the_longitudinal_shift_in_cm⁻¹": null, "highest_vibration_at_Γ_with_the_longitudinal_shift_in_cm⁻¹": null}, "structure": {"cell": {"a": 6.576, "b": 11.4, "c": 6.595, "beta": 109.53}, "sites": [["Cu", "4a", 0, 0.0824, 0], ["Cu", "4a", 0.0108, 0.25, 0.5002], ["Sn", "4a", 0.0245, 0.4073, 0.0187], ["S", "4a", 0.3757, 0.0866, 0.123], ["S", "4a", 0.3785, 0.2582, 0.6347], ["S", "4a", 0.4048, 0.4148, 0.1338]], "relaxed_in": "HSE06+D3", "starting_structure": "a measured one from the Crystallography Open Database"}, "notes_on_the_results": {"notes": ["Our DFT code calculated the response to a field and the vibrations at Γ by perturbation theory in HSE06+D3, for the relaxed crystal. The force constants come from a coarser k-mesh than usual, on which soft polar vibrations come out too soft.", "This tool's values are printed only as calculated, and are too unsure to count as results. The response to a field didn't converge with the k-points of our usual mesh, and no finer one was run.", "Electronic permittivity ε∞, with the ions held: 7.61 along b, and from 7.37 to 7.56 in the plane of a and c, with a mean of 7.51. Well below the gap and above the vibrations, the mean gives a refractive index of 2.741, and the birefringence is 0.045.", "Born charges in e, as means over directions: Cu1 +0.81, Cu2 +0.80, Sn +3.24, S1 −1.86 (principal values −3.15, −1.44 and −1.00), S2 −1.44 (principal values −1.83, −1.35 and −1.15), S3 −1.54 (principal values −2.00, −1.35 and −1.26).", "Static permittivity, with the ions free and the cell held: 9.64 along b, and from 9.16 to 10.4 in the plane of a and c, with a mean of 9.73. Of the 2.22 that the ions add to the mean, 0.45 comes from the vibration at 257 cm⁻¹ (kinetic energy 72% S and 25% Cu), 0.28 from that at 266 cm⁻¹ (77% S and 18% Cu) and 0.24 from that at 244 cm⁻¹ (83% S and 12% Cu). The lowest vibration that adds 0.1 or more is at 78 cm⁻¹ (51% Cu, 33% Sn and 16% S), and adds 0.16. The polar vibrations' mean frequency, weighted by what each adds and taken over inverse squares, is 187 cm⁻¹. That leaves out those under 78 cm⁻¹, which together add only 0.06.", "Optical vibrations at Γ, without the longitudinal shift, run from 54 to 392 cm⁻¹, and number 33. The lowest one's kinetic energy is 53% Cu, 26% Sn and 21% S, and the highest one's 80% S and 20% Sn. With the field that a long polar wave brings, the highest frequency in any direction is 403 cm⁻¹."], "on_the_method": {"caveats": ["This tool's values are printed only as calculated, and are too unsure to count as results."]}}, "run_times": {"this_calculation": ["Our DFT code, HSE06+D3 DFPT Γ-point phonons with their ground state (12 atoms, 3×3×3 k-mesh): 11 min on 16 vCPUs (AMD EPYC).", "Our DFT code, HSE06 single point (12 atoms, 36 k-points): 73 s on 16 vCPUs (Intel Xeon).", "Our DFT code, HSE06 DFPT permittivity and Born charges with their ground state (12 atoms, 36 k-points): 15 min on 16 vCPUs (AMD EPYC).", "Together these used 7.3 vCPU-hours."]}}